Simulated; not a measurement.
{"formula": "Ca2MgZn16", "space_group": "R3m", "property": "orbital make-up of the electronic states", "method": {"name": "r²SCAN, with Löwdin's projections of the states", "program": "our DFT code", "known_error": "In our tests on 61 crystals, our DFT code and VASP agreed within 0.05 eV on a centre and 1 point on a share nine times in ten, but another choice of orbitals often changes a share by 10 to 60% of itself, and typically moves a centre by 0.1 eV, or by 0.3 for an early metal's d and 0.7 for a metal's p."}, "notes": ["Our DFT code projects the states on free atoms' orbitals, made orthogonal by Löwdin's method, and our own script averages over energy, so counts and shares are approximate.", "A shell's centre is the mean energy of the middle 80% of its filled states, over all its element's atoms, and its marks are the means around their 10% and 90% points. Its count includes its share of the bonds, so a formally empty shell has one too.", "In our tests against measurement (in arXiv:1505.05245 and arXiv:2007.11150), r²SCAN put the d states of Zn and Cd 1.6 to 3.2 eV too high.", "Energies are from the Fermi level, and states are counted down to −17 eV. A shell may have gaps between its marks, so its centre is a mean and needn't be a level. Weight in a distant band can pull a mark far out, and the centre too.", "Densities of states are of both spins, and are converged to about 5%, except beside narrow peaks and in dips. Those at the Fermi level are averaged over about 0.1 eV, so beside a steep edge they take in its tail.", "The empty d shell of Ca is projected on for the shares, and not for the counts.", "The d shell of Ca is wide enough to take in part of the neighbours' states, so its weight at the Fermi level can be too high."], "caution": "Some of these results are doubtful; see the notes after them.", "structure": {"cell": {"a": 9.004, "c": 13.073}, "sites": [["Ca", "3a", 0, 0, 0], ["Ca", "3a", 0, 0, 0.3157], ["Mg", "3a", 0, 0, 0.5645], ["Zn", "3a", 0, 0, 0.7709], ["Zn", "9b", 0.1632, 0.8368, 0.1442], ["Zn", "9b", 0.1686, 0.8314, 0.4912], ["Zn", "9b", 0.17, 0.83, 0.8369], ["Zn", "18c", 0, 0.2975, 0.6579]], "relaxed_in": "r²SCAN", "starting_structure": "a calculated one from the Alexandria database"}, "values": {"filled_shells": {"Zn 3d": {"electrons_per_atom": 10.0, "centre_eV": -7.73, "lower_mark_eV": -8.4, "upper_mark_eV": -7.2}}, "states_at_the_fermi_level_per_eV_per_atom": 0.32, "mean_states_per_eV_per_atom_in_ranges_from_the_fermi_level": {"−1.5 to 0 eV": 0.32, "−0.3 to 0 eV": 0.32, "0 to 0.3 eV": 0.25, "0 to 1.5 eV": 0.22}, "shares_at_the_fermi_level_percent": {"Ca 3d": 22, "Zn 3d": 2, "the rest": 76}, "states_at_the_fermi_level_per_eV_per_atom_of_its_element": {"Ca 3d": 0.66, "Zn 3d": 0.008}}, "ground_state": {"method": "r²SCAN", "program": "our DFT code", "energy_above_hull_meV_per_atom": 18, "magnetic_order": "none"}, "notes_on_the_results": {"notes": ["Within 1.5 eV of the Fermi level the density of states, per eV and atom and averaged over about 0.1 eV, is highest (0.36) at −1.45 eV. Within 1.5 eV of the Fermi level it is lowest (0.17) at +1.05 eV.", "The rest of the states lies in shells that aren't named, such as most elements' outer s, or in no orbital, as between the atoms. At the Fermi level it is so large that the named shells are a poor description. Most metals' empty p shells aren't projected on, so their neighbours' counts and shares take in part of that weight."]}, "run_times": {"this_property": ["Our DFT code, r²SCAN single point with density of states, 2 runs (19 atoms, 6×6×6 k-mesh, 10×10×10 k-mesh for the density of states): 66 to 85 s each on 16 vCPUs (AMD EPYC).", "Of these, the runs added for the analysis of the shells (methods run: r²SCAN) used 23 vCPU-minutes.", "Of these, the runs added for the analysis of the Fermi level (methods run: r²SCAN) used 18 vCPU-minutes.", "A calculation may also rest on runs that weren't added for it."]}}